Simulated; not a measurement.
{"formula": "C12H22N2O2S2", "space_group": "P-1", "property": "relaxed structure and formation energy", "method": {"name": "r²SCAN+rVV10", "program": "dft", "known_error": "On molecular and organic crystals with hydrogen in our tests, none with a Hubbard U, it put 14 formation energies 0.1 eV per atom below their measured enthalpies, and made volumes 5% too small, on average. Its competing phases and elements may have used any of our builds. Put on one zero, their energies agreed within 0.13 meV per atom in nine of ten, but about one magnetic run in fifty ended in another state."}, "notes": ["The hull is built from a list of measured and predicted phases of these elements, in the same method. Most of those were relaxed by a learned potential and then loosely by DFT, which in a few left the potential's cell as it was.", "The formation energy leaves out zero-point energy, which matters with so much hydrogen.", "The cohesive energy is relative to free atoms, and not to free molecules.", "An organic compound can lie far above the hull and still keep, since its bonds change only over high barriers.", "The groups are judged by their atoms' distances, and leave out bonds to metals.", "A label such as C1 counts that element's sites, in the structure's order.", "The formation energy is relative to graphite, H₂ molecules, O₂ molecules, N₂ molecules and orthorhombic S₈.", "Our list of phases has no other structure of this formula, so none was compared.", "In a crystal of molecules, the gap in r²SCAN+rVV10 was typically 35 to 45% narrower than by G₀W₀ in our tests."], "values": {"formation_energy_eV_per_atom": -0.222, "energy_above_hull_meV_per_atom": 124, "cohesive_energy_eV_per_atom": 4.36, "band_gap_eV": 4.37, "gap_is_direct": false, "least_direct_gap_eV": 4.4, "density_g_per_cm3": 1.44, "volume_Å3_per_atom": 8.39, "magnetic_order": "none", "covalent_groups_of_non_metals_per_formula_unit": {"C12H22N2O2S2": 1}, "dimensions_of_bonding": 0, "is_polar": false, "nearest_neighbours_Å": {"C–H": 1.09, "C–O": 1.24, "C–N": 1.36, "C–S": 1.81}, "neighbours": {"C1": "1 O at 1.24 Å, 1 N at 1.36 Å (O–C–N 121°) and 1 C at 1.52 Å", "C2 and C5": "2 H at 1.09 to 1.10 Å (109° apart), 1 N at 1.45 to 1.46 Å and 1 C at 1.53 Å (N–C–C 109 to 111°)", "C3": "2 H at 1.09 Å (107° apart), 1 C at 1.52 Å and 1 S at 1.81 Å (C–C–S 115°)", "C4": "2 H at 1.09 and 1.10 Å (106° apart) and 2 C at 1.52 Å (C–C–C 109°)", "C6": "3 H at 1.09 Å and 1 S at 1.81 Å", "H1, H2, H3, H4, H5, H6, H7, H8, H9, H10 and H11": "1 C at 1.09 to 1.10 Å", "O": "1 C at 1.24 Å", "N": "3 C (1 at 1.36, 1 at 1.45 and 1 at 1.46 Å)", "S": "2 C at 1.81 Å (100° apart)"}, "lowest_mixture_of_other_formulas": [{"formula": "CH4", "space_group": "I-43m", "share_of_atoms": 0.312, "formation_energy_eV_per_atom": -0.258, "structure_is_from": "the Materials Project"}, {"formula": "C", "share_of_atoms": 0.237}, {"formula": "(NH4)2S", "space_group": "Fm-3m", "share_of_atoms": 0.206, "formation_energy_eV_per_atom": -0.377, "structure_is_from": "OQMD"}, {"formula": "H2O", "space_group": "R-3", "share_of_atoms": 0.15, "formation_energy_eV_per_atom": -1.067, "structure_is_from": "the Materials Project"}, {"formula": "(NH4)2S5", "space_group": "P2_1/c", "share_of_atoms": 0.094, "formation_energy_eV_per_atom": -0.3, "structure_is_from": "the Materials Project"}], "energy_above_that_mixture_meV_per_atom": 124}, "measured": ["Measured at 173 K: a = 5.810 Å, b = 7.715 Å, c = 8.368 Å, α = 105.43°, β = 96.76° and γ = 92.01° (Kim et al., Inorganic Chemistry Communications, 2013; COD 4350814). The relaxed volume is 6.3% smaller. In the measured cell, the relaxed fractional coordinates put every atom but H within 0.11 Å of its measured place, and every H within 0.22 Å. A measured place of H is often rough, above all where it was found with X-rays, which hardly see H and put it too near the atom that it is bonded to.", "Measured: volume 8.96 Å³/atom (173 K, diffraction)."], "structure": {"cell": {"a": 5.673, "b": 7.473, "c": 8.269, "alpha": 105.07, "beta": 96.26, "gamma": 92.33}, "sites": [["C", "2i", 0.0061, 0.3238, 0.175], ["C", "2i", 0.1489, 0.3485, 0.4701], ["C", "2i", 0.1534, 0.7917, 0.1283], ["C", "2i", 0.1992, 0.6699, 0.9575], ["C", "2i", 0.2347, 0.5351, 0.5943], ["C", "2i", 0.4014, 0.0235, 0.7658], ["H", "2i", 0.0007, 0.7339, 0.1724], ["H", "2i", 0.0695, 0.2572, 0.5374], ["H", "2i", 0.1128, 0.9305, 0.1187], ["H", "2i", 0.2202, 0.5269, 0.9648], ["H", "2i", 0.2538, 0.9836, 0.6645], ["H", "2i", 0.2949, 0.2812, 0.4099], ["H", "2i", 0.3229, 0.6223, 0.5275], ["H", "2i", 0.3609, 0.5137, 0.6952], ["H", "2i", 0.3668, 0.7168, 0.923], ["H", "2i", 0.3348, 0.0897, 0.8842], ["H", "2i", 0.493, 0.9008, 0.7764], ["O", "2i", 0.1985, 0.2689, 0.1323], ["N", "2i", 0.0311, 0.6274, 0.6605], ["S", "2i", 0.3974, 0.8187, 0.2945]], "relaxed_in": "r²SCAN+rVV10", "before_relaxation": {"source": "a measured one from the Crystallography Open Database", "space_group": "P-1", "cell": {"a": 5.81, "b": 7.715, "c": 8.368, "alpha": 105.43, "beta": 96.76, "gamma": 92.01}, "sites": [["C", "2i", 0.0016, 0.319, 0.1768], ["C", "2i", 0.1503, 0.3549, 0.4704], ["C", "2i", 0.1594, 0.7867, 0.126], ["C", "2i", 0.2025, 0.6743, 0.9537], ["C", "2i", 0.2305, 0.5368, 0.5941], ["C", "2i", 0.4065, 0.0338, 0.764], ["H", "2i", 0.0218, 0.7316, 0.1581], ["H", "2i", 0.0877, 0.273, 0.5305], ["H", "2i", 0.1224, 0.9089, 0.1185], ["H", "2i", 0.2215, 0.5479, 0.9559], ["H", "2i", 0.2742, 0.9955, 0.6755], ["H", "2i", 0.2844, 0.3001, 0.4184], ["H", "2i", 0.311, 0.6139, 0.5375], ["H", "2i", 0.3409, 0.5193, 0.6871], ["H", "2i", 0.3472, 0.7217, 0.9239], ["H", "2i", 0.3503, 0.0911, 0.8701], ["H", "2i", 0.4901, 0.9285, 0.7748], ["O", "2i", 0.1854, 0.2608, 0.1339], ["N", "2i", 0.0285, 0.6241, 0.6596], ["S", "2i", 0.4006, 0.8076, 0.2883]]}}, "notes_on_the_results": {"notes": ["DFT reaches this structure both by itself and after a learned potential has taken the relaxation's first steps. No distortion of lower symmetry was looked for, except any that an order of spins or orbitals brings, so the crystal may be unstable against one.", "Its volume ends 6% smaller than in the measured structure from which it began. The calculation leaves out thermal and zero-point expansion.", "The strongest bonds, judged by their lengths, form separate C₁₂H₂₂O₂N₂S₂ groups, and the shortest contact between those is H–H at 2.20 Å. Between atoms other than H it is C–O at 3.40 Å.", "No moments survive from a start with parallel spins.", "The band gap is indirect, from a point near k = (0.2, 0.25, −0.3) to the zone-boundary point k = (0.5, 0, 0). The least direct gap lies at a point near k = (0.19, 0.19, −0.21). Here k is in the reciprocal axes of the conventional cell."]}, "run_times": {"relaxation_and_ground_state": ["The learned potential PET-MAD, first guess at the structure, which DFT may not use (40 atoms): 21 s on 4 vCPUs (Intel Xeon).", "r²SCAN+rVV10 single point, 2 runs (40 atoms, 36 k-points, spin-polarised): 11 s each on 16 vCPUs (AMD EPYC).", "r²SCAN+rVV10 relaxation, 4 runs (40 atoms): from 13 s (24 k-points, 7 steps) to 23 s (36 k-points, 16 steps) on 16 vCPUs, summing to 71 s.", "r²SCAN+rVV10 single point with band energies, 2 runs (40 atoms, 36 k-points): 8 s (bands at 46 k-points) and 16 s (bands at 140 k-points) on 16 vCPUs (AMD EPYC).", "Together these used 33 vCPU-minutes."]}}